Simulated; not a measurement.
{"material": "amorphous Si₅₃B₄₇ oxynitride with 35% N", "family": "silicate glasses and oxynitrides", "design": {"base": "Si", "second": "B", "second_percent": 47, "third": null, "third_percent": 0, "fourth": null, "fourth_percent": 0, "nitrogen": 35}, "nominal_atomic_percent": {"B": 18.78, "N": 21.01, "O": 39.02, "Si": 21.18}, "method": "The learned potential PET-MAD-S 1.6 cooled 6 melts of about 100 atoms (starting temperature 3800 to 4300 K) at 110 to 120 K/ps, with its pressure corrected to DFT's, to 45% of their starting temperature, and then to 300 K in a few ps. r²SCAN+rVV10 then relaxed each glass's atoms and volume at 0 K. Springs kept the hot anions from pairing. So fast a quench leaves more disorder than a real glass has, and the composition may really crystallise or unmix. VASP then calculated the cells in r²SCAN+rVV10 at one k-point, without spin. A cell counts as relaxed if no force is over 0.15 eV/Å. A learned potential proposes how the ions follow a strain or a field, and directions in which it slides are pinned. That can leave one cell's modulus a fifth too high. The moduli are Voigt's averages, an upper bound. Neighbours are counted within 1.32 times the cation's usual distance to its three nearest anions, and their means are over the cations. The mean bond length averages each kind of bond's median. The formation energy is from the elements' crystals and molecules, whose runs had their own cutoff and k-meshes, with no correction. The electrons' responses are plain r²SCAN's. The spectrum is of independent electrons on a finer mesh, with the empty bands raised by HSE06's shift. Tauc's line is fitted where α is 30,000 to 200,000 per cm, and no gap is given where it ends well below the cells' lowest transitions. The index is at 633 nm, from ε∞ in a finite field, with that spectrum's dispersion.", "check_against_measurements": {"summary": "Against measurements on dense films and bulk glasses of oxides and oxynitrides, this method's mean error, and its root-mean-square error in a change, were: density 1% low and 5% (45 cases); Young's modulus 18% low and 21% (29 cases); index 1% high and 3% (34 cases); dielectric constant κ 3% low and 37% (76 cases); Tauc gap 13% low and 23% (31 cases, and 1 with no value). Over amorphous materials of all sorts, they were 1% high and 2% for 50 bond lengths, and 1% high and 13% for 53 coordination numbers. No formation energy or thermal conductivity was compared.", "properties": {"density": {"bar": "met", "least_change_taken_as_resolved": "12%"}, "Young's modulus": {"bar": "missed, with an error in a change of 21% (23% among films), against a bar of 11% and 64% for predicting no change", "least_change_taken_as_resolved": "26%"}, "refractive index": {"bar": "missed, with an error in a change of 4.1% among films, against a bar of 3.5% and 19% for predicting no change", "least_change_taken_as_resolved": "7%"}, "dielectric constant κ": {"bar": "missed, with an error in a change of 37% (45% among films), against a bar of 15% and 90% for predicting no change", "least_change_taken_as_resolved": "57%"}, "Tauc gap": {"bar": "missed, with an error in a change of 23%, against a bar of 9% and 39% for predicting no change", "least_change_taken_as_resolved": "26%"}, "mean bond length": {"bar": "missed, with an error in a change of 2.7% among films, against a bar of 2% and 22% for predicting no change", "least_change_taken_as_resolved": "4%"}, "mean coordination number": {"bar": "missed, with an error in a change of 13% (15% among films), against a bar of 10% and 69% for predicting no change", "least_change_taken_as_resolved": "17%"}}}, "caution": "Some of these results are doubtful; see the notes after them.", "density_g_per_cm3": {"mean": 2.374, "standard_error": 0.045, "cells": 6}, "youngs_modulus_gpa": {"mean": 98.22, "standard_error": 6.009, "cells": 6}, "refractive_index": {"mean": 1.66, "standard_error": 0.015, "cells": 4}, "static_dielectric_constant": {"mean": 4.906, "standard_error": 0.196, "cells": 4}, "tauc_gap_ev": {"mean": 5.151, "standard_error": 0.136, "cells": 4}, "mean_coordination": {"mean": 3.506, "standard_error": 0.018, "cells": 6}, "mean_bond_length_angstrom": {"mean": 1.566, "standard_error": 0.001, "cells": 6}, "formation_energy_ev_per_atom": {"mean": -2.07, "standard_error": 0.009, "cells": 6}, "reuss_lower_bound_on_youngs_modulus_gpa": 87.395, "neighbours": {"B": {"N": {"number": 1.478, "median_distance_angstrom": 1.459}, "O": {"number": 1.478, "median_distance_angstrom": 1.372}}, "N": {"B": {"number": 1.336, "median_distance_angstrom": 1.459}, "Si": {"number": 1.584, "median_distance_angstrom": 1.73}}, "O": {"B": {"number": 0.714, "median_distance_angstrom": 1.372}, "Si": {"number": 1.308, "median_distance_angstrom": 1.625}}, "Si": {"N": {"number": 1.571, "median_distance_angstrom": 1.73}, "O": {"number": 2.429, "median_distance_angstrom": 1.625}}}, "spectrum": {"note": "Near and below the gap it includes the defect states that so fast a quench leaves.", "photon_energy_ev": [4.2, 4.7, 5.2, 5.7, 6.2, 6.7, 7.2, 7.7, 8.2], "epsilon_2": [0.0, 0.0, 0.004, 0.097, 0.237, 0.424, 0.75, 0.911, 1.305]}, "notes_on_the_results": {"known_limit": "Over the 6 cells of amorphous Si₅₃B₄₇ oxynitride with 35% N, 10 of the 113 B atoms have only two neighbours. The learned potential's fast quench often leaves such atoms, so boron's coordination here, and the properties that depend on it, needn't be a real glass's.", "remarks": ["HSE06's highest filled and lowest empty levels at Γ, which may be a defect's, lie 5.34, 5.31, 5.44, 4.89 eV apart in the cells. It puts the six levels on each side of the gap 0.97 eV further apart, on average, than r²SCAN does.", "Tauc's line is fitted to the cells' mean r²SCAN spectrum of independent electrons, raised by that much, where α is 30,000 to 200,000 cm⁻¹. α first reaches 10,000 cm⁻¹ at 5.65 eV and 100,000 cm⁻¹ at 6.90 eV.", "The cells' own indices are 1.675, 1.670, 1.613, 1.680, and those cells' mean density is 2.382 g/cm³."]}, "run_times": ["melt and quench on the learned potential PET-MAD-S 1.6 (with VASP's single points, to correct its pressure), 6 runs (98 to 100 atoms): 5,910 to 6,148 s each on 4 vCPUs (AMD EPYC).", "r²SCAN+rVV10 relaxation in VASP, 6 runs (98 to 100 atoms): 202 to 415 s each on 16 vCPUs (AMD EPYC, Intel Xeon).", "r²SCAN response to a field in VASP, 4 runs (100 atoms): 627 to 1,106 s each on 16 vCPUs (AMD EPYC, Intel Xeon).", "r²SCAN+rVV10 force constants in VASP, 4 runs (100 atoms): 457 to 630 s each on 16 vCPUs (AMD EPYC).", "r²SCAN+rVV10 elastic constants in VASP, 6 runs (98 to 100 atoms): 526 to 1,227 s each on 16 vCPUs (AMD EPYC, Intel Xeon).", "HSE06 levels in VASP, 4 runs (100 atoms): 89 to 250 s each on 16 vCPUs (AMD EPYC, Intel Xeon).", "r²SCAN optical spectrum in VASP, 4 runs (100 atoms): 347 to 591 s each on 16 vCPUs (AMD EPYC)."]}